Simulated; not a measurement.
{"formula": "Y2Pd2O5", "space_group": "P4_2/m", "property": "electronic permittivity and Born charges", "method": {"name": "HSE06 perturbation theory, with the ions held, on the structure from r²SCAN", "program": "dft", "known_error": "In our tests of HSE06 on 19 crystals without moments, the electronic permittivity was typically 2% from the measured one, and at worst 35% too low."}, "notes": ["The indices and the reflectance, at normal incidence, hold well below the gap and above the vibrations, and the polarisability is by Clausius and Mossotti's relation. A single permittivity is a mean over directions, and the single index and the reflectance follow from the mean electronic permittivity. The principal indices are listed lowest first, and the birefringence is their spread.", "Tensors have x along a and y in the plane of a and b, and a Born tensor is that of the atom at its site's listed position, with a row for each direction of the field. An element's sites are numbered in the structure's order.", "The structure's stability wasn't tested in HSE06.", "The remaining notes are on the crystal's structure and ground state.", "In our tests on compounds of Rh, Ir, Pd, Pt or Au with oxygen or a halogen, the gap in r²SCAN was typically 30 to 50% narrower than HSE06's, which may itself be too wide."], "structure": {"cell": {"a": 6.405, "c": 5.465}, "sites": [["Y", "4j", 0.1028, 0.2557, 0], ["Pd", "4j", 0.4046, 0.703, 0], ["O", "2e", 0, 0, 0.25], ["O", "8k", 0.1891, 0.6064, 0.2415]], "relaxed_in": "r²SCAN", "starting_structure": "a guess, made by putting other elements into another crystal's structure, and relaxing or resizing it with learned potentials"}, "values": {"electronic_permittivity": 5.45, "refractive_index": 2.33, "principal_refractive_indices": [2.25, 2.25, 2.493], "birefringence": 0.243, "reflectance_below_the_gap": 0.16, "electronic_polarisability_Å3_per_formula_unit": 16.0, "electronic_permittivity_tensor": [[5.06, 0, 0], [0, 5.06, 0], [0, 0, 6.21]], "born_charges_e": [{"site": "Y", "mean": 4.26, "tensor": [[4.86, 0.36, 0], [0.27, 3.81, 0], [0, 0, 4.1]]}, {"site": "Pd", "mean": 1.15, "tensor": [[1.24, 0.9, 0], [0.83, 0.27, 0], [0, 0, 1.95]]}, {"site": "O1", "mean": -2.79, "tensor": [[-2.85, -0.03, 0], [0.03, -2.85, 0], [0, 0, -2.66]]}, {"site": "O2", "mean": -2.01, "tensor": [[-1.9, 0.11, -0.13], [0.18, -1.76, 0.22], [-0.11, 0.52, -2.36]]}]}, "ground_state": {"method": "r²SCAN", "program": "dft", "energy_above_hull_meV_per_atom": 3, "magnetic_order": "none"}, "run_times": {"this_property": ["HSE06 single point (18 atoms, 24 k-points): 12 s on 16 vCPUs (Intel Xeon).", "HSE06 DFPT permittivity and Born charges with their ground state (18 atoms, 24 k-points, further k-points of its own for the field's response): 1.8 min on 16 vCPUs (Intel Xeon).", "Together these used 33 vCPU-minutes."]}}